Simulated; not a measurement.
{"formula": "CaGa6Te10", "space_group": "C2", "property": "band gap", "method": {"name": "HSE06, without phonons or spin–orbit coupling, but for the values that name the coupling", "program": "dft", "known_error": "In our tests on 150 semiconductors to which it gave 1 to 4 eV, HSE06 missed the measured gap by 0.3 eV on average, and was up to about 1 eV too narrow in ionic ones."}, "notes": ["HSE06's band edges were sought on its k-mesh, at points where the ground state's bands lie at or near their edges, and where its own levels pointed to a narrower gap. So a place that symmetry doesn't fix is usually taken from those bands, and is only rough.", "The change that spin–orbit coupling makes to the gap is from HSE06 made self-consistent with it.", "HSE06's band edges weren't searched for again with the coupling, so its gap with that may really be narrower.", "In our tests on 16 gaps under 4 eV, HSE06 with the coupling was 0.2 eV narrower than measured on average, and it can be 1 eV narrower in an ionic crystal.", "Coordinates of k are in the reciprocal axes of the conventional cell."], "caution": "The crystal's structure or ground state is in some doubt; see the notes after the results.", "values": {"band_gap_eV": 1.67, "gap_type": "indirect", "valence_top_at": "Γ", "conduction_bottom_at": "near k = (0.08, 0.58, −0.28)", "least_direct_gap_eV": 1.85, "least_direct_gap_at": "near k = (0.03, 0.55, 0.22)", "band_gap_with_spin_orbit_eV": 1.42, "least_direct_gap_with_spin_orbit_eV": 1.65}, "structure": {"cell": {"a": 14.601, "b": 14.486, "c": 10.246, "beta": 89.99}, "sites": [["Ca", "4c", 0.1312, -0.0006, 0.2476], ["Ga", "4c", 0.041, 0.3378, 0.1643], ["Ga", "4c", 0.0473, 0.8258, 0.669], ["Ga", "4c", 0.1454, 0.1445, 0.9263], ["Ga", "4c", 0.2061, 0.7612, 0.3766], ["Ga", "4c", 0.2177, 0.4749, 0.3387], ["Ga", "4c", 0.2458, 0.712, 0.7521], ["Te", "2a", 0, 0.0457, 0], ["Te", "2b", 0, 0.9542, 0.5], ["Te", "4c", 0.0576, 0.505, 0.2427], ["Te", "4c", 0.0873, 0.212, 0.3356], ["Te", "4c", 0.0915, 0.7867, 0.182], ["Te", "4c", 0.1207, 0.6746, 0.5684], ["Te", "4c", 0.1282, 0.324, 0.9322], ["Te", "4c", 0.1739, 0.1248, 0.6714], ["Te", "4c", 0.1821, 0.876, 0.8268], ["Te", "4c", 0.2051, 0.4156, 0.5816], ["Te", "4c", 0.2149, 0.5902, 0.9338]], "relaxed_in": "r²SCAN+rVV10", "starting_structure": "a calculated one from the Materials Project"}, "ground_state": {"method": "r²SCAN+rVV10", "program": "dft", "energy_above_hull_meV_per_atom": 0, "band_gap_eV": 1.25, "band_gap_with_spin_orbit_eV": 1.04, "magnetic_order": "none"}, "notes_on_the_results": {"notes": ["The remaining notes are on the crystal's structure and ground state.", "The ground state's band edges weren't searched for again with spin–orbit coupling, so its gap with that may be too wide."]}, "run_times": {"this_property": ["HSE06 single point with band energies, 2 runs (34 atoms, 4 k-points): 40 s (bands at 2 k-points) and 2.1 min (bands at 5 k-points) on 32 vCPUs (Intel Xeon).", "HSE06+SOC single point with band energies (34 atoms, 4 k-points, bands at 2 k-points): 13 min on 32 vCPUs (Intel Xeon).", "Together these used 8.2 vCPU-hours."]}}